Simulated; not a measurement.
{"series": "Knocking Hf, kicked with any ligands of its own, off a rearranged form of amorphous HfO₂ with F, along the normal, after a modification (1 in the cell, or 0.8 per nm²)", "what_changes": "the modifier, and with it the site", "about": "These values are gathered from the members' own records, and the series may have further members that aren't given here. A pair of members is compared in the methods that have both. The methods disagree on it if two put it in opposite orders, each by more than any stated margin, and it's otherwise too close to tell if one is within that margin. Signs are counted likewise. A percentage is null where the mean size is within the margin. Agreement between methods doesn't show that they're right.", "quantities": [{"quantity": "the frozen removal energy, in eV", "methods_and_checks": ["In VASP, on few k-points. The energy to take the kicked atoms far away with every atom frozen, theirs and the slab's, as single points on the r²SCAN structure. The slab and the free atoms are each neutral, and each the lowest that a few starting spins led to. The other methods start from r²SCAN's electronic states, and only rVV10 has long-range dispersion. Nothing relaxes, so it's more than a desorption energy. It can't be measured."], "members": [{"member": "O replaced by 2 F: HfF from atom 63, with 7 bonds to F and O", "note": "Its own record lists doubts.", "r²SCAN": 20.72, "r²SCAN+rVV10": 21.02, "PBEsol": 20.08, "RPBE": 17.99, "HSE06": 21.31}, {"member": "added HF: HfF from atom 63, with 7 bonds to F and O", "note": "Its own record lists doubts.", "r²SCAN": 20.8}]}]}